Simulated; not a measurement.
{"formula": "Mg2MnPuO6", "space_group": "R3", "property": "electric field gradients and quadrupole couplings", "method": {"name": "r²SCAN+U (U = 1.7 eV on Mn and 1 eV on Pu)", "program": "dft", "known_error": "In our tests on 74 crystals, none a known magnet or with a U, 83 quadrupole couplings lay typically 10% from the measured ones, but small ones can be far off, and in four salts with nearly degenerate d orbitals Fe's Mössbauer splittings were mostly 1.6 to 3 times too large."}, "notes": ["The gradients are for atoms at rest. Vzz is the tensor's principal value of largest size. A coupling is the size of eQVzz/h, for the isotope's tabulated quadrupole moment Q (Stone, IAEA, INDC(NDS)-0833, 2021). A site's number counts its element's sites in the structure's order.", "Spin–orbit coupling is left out, which can move the gradients at and beside Pu. In our tests it moved some heavy elements' by next to nothing, and Bi's in Bi₂Se₃ by over half.", "The gradients are those of the magnetic state, whose order, uneven filling of the orbitals or slight distortion can give a site a gradient or an asymmetry that the structure's symmetry forbids. Where it makes a site's atoms differ, the largest is given. An NQR line leaves out the hyperfine field of that order, which would split it.", "The remaining notes are on the crystal's structure and ground state.", "In our tests on oxides, the gap in r²SCAN with a U missed measured ones by 0.5 eV on average, and was about as often too wide as too narrow.", "r²SCAN+U can choose the wrong magnetic order, or give one to a crystal that really has none."], "caution": "The crystal's structure or ground state is in some doubt; see the notes after the results.", "structure": {"cell": {"a": 5.224, "c": 14.193}, "sites": [["Mg", "3a", 0, 0, 0], ["Mg", "3a", 0, 0, 0.5121], ["Mn", "3a", 0, 0, 0.2069], ["Pu", "3a", 0, 0, 0.7187], ["O", "9b", -0.0244, 0.6679, 0.6092], ["O", "9b", 0.0434, 0.3924, 0.7862]], "relaxed_in": "r²SCAN+U (U = 1.7 eV on Mn and 1 eV on Pu)", "starting_structure": "a calculated one from the Alexandria database"}, "values": {"sites": {"Mg1": {"Vzz_1e21_V_per_m2": 0.68, "asymmetry": 0.0, "isotope": "25Mg", "quadrupole_coupling_size_MHz": 3.28, "highest_NQR_line_MHz": 0.984}, "Mg2": {"Vzz_1e21_V_per_m2": 1.03, "asymmetry": 0.0, "isotope": "25Mg", "quadrupole_coupling_size_MHz": 4.97, "highest_NQR_line_MHz": 1.49}, "Mn": {"Vzz_1e21_V_per_m2": 0.078, "asymmetry": 0.0, "Vzz_axis": "along c", "isotope": "55Mn", "quadrupole_coupling_size_MHz": 0.625, "highest_NQR_line_MHz": 0.188}, "Pu": {"Vzz_1e21_V_per_m2": null}, "O1": {"Vzz_1e21_V_per_m2": 6.75, "asymmetry": 0.4, "isotope": "17O", "quadrupole_coupling_size_MHz": 4.18, "highest_NQR_line_MHz": 1.22}, "O2": {"Vzz_1e21_V_per_m2": 6.09, "asymmetry": 0.18, "isotope": "17O", "quadrupole_coupling_size_MHz": 3.77, "highest_NQR_line_MHz": 1.12}}}, "ground_state": {"method": "r²SCAN+U", "program": "dft", "energy_above_hull_meV_per_atom": 167, "magnetic_order": "ferromagnetic"}, "notes_on_the_results": {"notes": ["In 10²¹ V/m², Vzz comes out as −1.45 (asymmetry 0.00) at Pu. That isn't given as a value, since the f shell may be partly filled, and this calculation can't be relied on for which of its orbitals are filled.", "By Löwdin's projections, Mn's d orbitals hold 4.94 electrons, and dxy + dx²−y² − (dxz + dyz)/2 − dz² is 0.00, with z along the axis of Vzz. These counts move charge from anions to cations, so they compare only between sites with like neighbours, and to about 0.03 electron. A positive imbalance makes Vzz more positive, but uneven p orbitals, which aren't counted, often outweigh it.", "The remaining notes are on the crystal's structure and ground state.", "The ground state's moments on plutonium are the spins alone, without the orbital moments that spin–orbit coupling brings. The real moments on plutonium, and their order, may be quite different, or they may vanish.", "The gap depends on the magnetic order: on the k-points of the final runs in r²SCAN+U, an order with opposed spins at +11.2 meV per Mn or Pu atom has a gap about 0.5 eV wider than the given order's.", "The electrons with a U may settle in several states, and this is the lowest that a search found in this cell."]}, "run_times": {"this_property": ["r²SCAN+U single point with electric field gradients (10 atoms, 8×8×8 k-mesh, spin-polarised): 39 s on 16 vCPUs (Intel Xeon).", "r²SCAN+U single point (10 atoms, 8×8×8 k-mesh, spin-polarised): 35 s on 16 vCPUs (Intel Xeon).", "Together these used 20 vCPU-minutes."]}}